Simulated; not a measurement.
{"formula": "Mg2V4O9", "space_group": "C2/c", "property": "plasma frequency and Fermi velocity", "method": {"name": "r²SCAN+U (U = 1 eV on V)", "program": "The DFT code and BoltzTraP2 26.3.1", "known_error": "In our tests on 28 metals, its plasma frequencies missed the measured ones by 13% in the median and were mostly too high, most of all in the magnets Fe and FeSn, at 1.7 and 2.6 times the measured."}, "notes": ["BoltzTraP2 interpolated the bands from 507 irreducible k-points. The sums over the Fermi surface are at 300 K, without spin–orbit coupling. The plasma frequency is Drude's, unscreened. All electrons are taken to have one mean free path λ, which isn't calculated. Correlations that make electrons heavier are left out.", "These figures depend on the U, and this method can leave a real Mott insulator metallic.", "These are the figures of the magnetic order that is given, and can change much with that order.", "The remaining notes are on the crystal's structure and ground state.", "r²SCAN+U can choose the wrong magnetic order, or give one to a crystal that really has none."], "caution": "Some of these results are doubtful; see the notes after them.", "values": {"plasma_frequency_eV": 0.42, "rms_fermi_velocity_1e5_m_per_s": 0.77, "resistivity_times_mean_free_path_1e-16_ohm_m2": 228, "lowest_plasma_frequency_eV": 0.24, "highest_plasma_frequency_eV": 0.61, "resistivity_times_mean_free_path_along_best_axis_1e-16_ohm_m2": 114, "resistivity_times_mean_free_path_along_worst_axis_1e-16_ohm_m2": 613, "spin_polarisation_of_current_percent": 100}, "structure": {"cell": {"a": 8.721, "b": 4.981, "c": 13.719, "beta": 90.66}, "sites": [["Mg", "8f", 0.0012, -0.0075, 0.3526], ["V", "8f", 0.1666, 0.4865, 0.0178], ["V", "8f", 0.1665, 0.5087, 0.8134], ["O", "4e", 0, 0.3135, 0.25], ["O", "8f", 0.0169, 0.3646, 0.9186], ["O", "8f", 0.1609, 0.1694, 0.7504], ["O", "8f", 0.1719, 0.2009, 0.4198], ["O", "8f", 0.1828, 0.1642, 0.0844]], "relaxed_in": "r²SCAN+U (U = 1 eV on V)", "starting_structure": "a calculated one from the Alexandria database"}, "ground_state": {"method": "r²SCAN+U", "program": "dft", "energy_above_hull_meV_per_atom": 43, "magnetic_order": "ferromagnetic"}, "notes_on_the_results": {"notes": ["The plasma frequency is 0.61 eV at 35° from the normal to the ab plane, 0.33 at 35° from a and 0.24 along b, with a root mean square of 0.42.", "The resistivity times λ is 114 × 10⁻¹⁶ Ω m² at 32° from the normal to the ab plane, 364 at 32° from a and 613 along b, with a harmonic mean of 228.", "The mean plasma frequency is 0.42 eV for the majority spin and 0.00 eV for the minority spin, which add in squares. In these sums the two spins have 0.12 and 0.00 states per eV and atom. With one relaxation time, the current's spin polarisation is 100%, in favour of the majority spin.", "In this method it has few carriers, whose number rests on a slight overlap of the bands, so these figures are only rough.", "The remaining notes are on the crystal's structure and ground state.", "The crystal comes out as a metal with its U, which suits insulators: a U favours moments, and an order of charges or orbitals that would open a gap can be missed."]}, "run_times": {"this_property": ["r²SCAN+U single point with band energies, 6 runs (30 atoms, 300 k-points, spin-polarised): from 41 s (bands at 73 k-points) to 1.7 min (bands at 254 k-points) on 16 vCPUs (AMD EPYC), summing to 7.9 min.", "BoltzTraP2, band interpolation and Boltzmann transport, 3 runs (30 atoms, 8 bands): from 4 s (73 irreducible k-points) to 5 s (507 irreducible k-points) on 4 vCPUs (AMD EPYC), summing to 13 s.", "Together these used 2.1 vCPU-hours."]}}